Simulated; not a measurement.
{"property": "capture of carriers at a defect's level", "host": "α-quartz SiO₂", "formula": "SiO2", "space_group": "P3_221", "defect": "Mg on a site of Si next to an interstitial F", "symbol": "Mg_Si–F_i", "level": "(+2/+1)", "series": ["Capture at the levels of Mg_Si–F_i in α-quartz SiO₂", "Capture at the (+2/+1) level of Mg_Si in α-quartz SiO₂, alone and with a neighbouring defect", "Capture at the (+2/+1) level of F_i in α-quartz SiO₂, alone and with a neighbouring defect"], "method": "Every value is calculated by DFT, and not measured, in our plane-wave PAW DFT code. Each is under its method's name: the screened hybrid HSE06; DD-r²SCAN, which is r²SCAN with a share of 1/ε∞ = 0.417 of unscreened exact exchange; the middle-range hybrid HISS; or plain r²SCAN, whose gap is too narrow. The cell has 144 sites, on r²SCAN's lattice, with one mean-value k-point and smooth cutoffs centred on 510 eV (HSE06 and HISS) and 570 eV (DD-r²SCAN and r²SCAN). Each charge's start came from a search of many sites, shapes and spins in r²SCAN and HSE06, on an earlier build. HSE06 relaxed those starts. To find two states that a downhill path joins, one charge's structure is then given the other charge and relaxed. Each method relaxed both states at those spins, and followed each along the line through the minima, with closed shells kept unpolarised. Lower electronic states were searched for at both minima's structures, and not at the other points. The points take a looser SCF tolerance than the default, which moved a test's energy by under 0.2 meV. Where the carrier leaves its orbital on the defect, the difference of the two curves is extended as a straight line. Levels have Kumagai and Oba's correction (Phys. Rev. B 89, 195205), and count from that method's own band edges. The ions beyond the cell are added, as a second vibration that a point charge displaces, to the relaxation energies, Huang–Rhys factors, light, barriers and cross-sections. Cross-sections follow Alkauskas, Yan and Van de Walle (Phys. Rev. B 90, 075202), on each method's anharmonic curves. All take HSE06's electron–phonon coupling with the bands within 26 meV of the edge, uncorrected for the cell's charge, and a point charge's Sommerfeld factor at HSE06's harmonic mean mass. That analysis is by our own code. There is no spin–orbit coupling, dispersion term, vibrational entropy or narrowing of the gap by vibrations.", "lab_check": {"result": "This kind missed most of the marks that were set before it was compared with measurements. Only its levels passed. The figures are HSE06's, mostly for Si, Ge and GaN, and no gate oxide or silicon nitride was checked.", "levels": "Passed in HSE06 and DD-r²SCAN, and missed in the other two. 55 of 57 were found, and missed by 0.13 eV on average (10% of the gap), and by up to 0.67. DD-r²SCAN's missed by 0.13, HISS's by 0.18 and r²SCAN's by 0.28. Differences within a host missed by 0.14 eV, which is 90% of their mean size, though those over 0.2 eV had the right sign in 93% of pairs. The only three in oxides (Ga₂O₃ and ZnO) were all about 0.4 eV too shallow (34 to 71% of their depth). HSE06's gaps of GaN and AlN are 8% too narrow, and the other hybrids' 5 to 16% too wide. Oxides' gaps may be further off.", "relaxation_energies": "Missed. 20 were too large by 0.17 eV on average (53% of the measured mean), as an offset and not a factor, and the other hybrids' were larger still. In GaN about 0.07 eV of that comes from how the measured ones are defined. Changes within a host were good to 28%, and those over 0.1 eV had the right sign in 96% of pairs. Ten phonon energies were 37% too low, largely as they leave out the ions beyond the cell.", "light": "Missed. All 16 energies were too low, by 0.45 eV on average (17%; DD-r²SCAN's missed by 12% and HISS's by 11%) and by up to 1.3 in ZnO, though changes over 0.2 eV within a host all had the right sign. Ten widths in GaN were within 11% on average, but their order was unreliable.", "cross_sections": "Missed badly. 30 of 44 got a value. The 16 that release under three times their relaxation energy were off by a median factor of 10, and by up to 10⁵. The other 14 were off by a median factor of about 6,000, and by up to 10¹⁰ or more, nearly all too low, as were all 7 at attractive centres.", "barriers": "Missed. The cross-sections' own had a value for only 11, which missed by 0.02 eV on average, or as much as their size. Of the 16 classical barriers on the curves, 8 were under 0.1 eV, and the rest were 0.12 to 2.3 eV. So a high barrier or a small cross-section here doesn't show that the real capture is slow."}, "known_error": "A random sample, of 69 levels of 25 defects, was repeated in HSE06 in a cell about twice as large, at one k-point. In gaps over 2 eV the levels moved by 0.3% of the gap on average, the relaxation energies by 1.5% of their mean and the barriers by 5% of theirs. In narrower gaps those were 1.3%, 7% and 27%, the last mostly in a few cases. Cross-sections typically moved under twofold, but at worst by over 10⁵ (in Ge). By the later, fuller set of those repeats, about one in nine distances between the minima, and one in seven Huang–Rhys factors, moved by 10% or more. Searching 26 crossings in all coordinates changed their barriers by about 20% of their mean, and lowered 5 by over 0.1 eV. In a small cell, VASP's HSE06 repeated 172 sums of the two relaxation energies to 0.3% of their mean in the wider gaps, and to 0.5% in the narrower. In one more it ended in another electronic state, and was 55% higher. A barrier that rests on an extended curve is rough. Searching 61 defects again, with three times the random moves, found a lower state at 7 of their 183 stable charges (4%).", "definitions": "Q is the mass-weighted distance along the straight line from the higher charge's minimum (x = 0) to the lower's (x = 1). A charge's relaxation energy is its energy at the other's structure above its own minimum. Its phonon energy is from the cell's curvature along Q about that minimum, and its Huang–Rhys factor counts the phonons in its relaxation. A barrier on the curves is the least classical energy at which the two states meet, with the carrier at its band's edge. Tunnelling or a crossing off the line can make a real activation energy far lower, and a repulsive centre's field adds to it. Marcus's is (released − λ)²/4λ, for the mean relaxation energy λ, where the two are within twofold. A capture is inverted if it releases more than the final charge's relaxation energy. Light's energies are vertical ones, between the level and that band's edge. They're given where they lie in the gap and both charges keep the carrier on the defect, and don't show that it glows. A width is at half height, for a Gaussian. It takes one vibration along the line for all those in the cell, and so is narrower than they would give wherever soft and stiff ones both take part. A cross-section is for direct capture by many phonons alone, into one final structure, and is the coefficient over √(3kT/m), with the density-of-states mass. It leaves out capture through excited or hydrogen-like states, other vibrations, Auger capture and light, so a real one can be far larger. The carrier is taken to be in its band, though many oxides trap holes by themselves. A host's atom between the sites, with an empty site beside it, has sometimes just swung aside by about 1 Å, with its bonds whole. A small v is a vacancy.", "notes_with_values_in_HSE06_unless_they_name_another_method": ["Some of these results are doubtful; see the notes after them."], "band_gap_eV": {"HSE06": 7.82, "DD-r²SCAN": 10.58, "HISS": 8.97, "r²SCAN": 6.61}, "level_above_valence_band_eV": {"HSE06": 0.5, "DD-r²SCAN": 2.24, "HISS": 1.12, "r²SCAN": -0.25}, "distance_between_the_minima_u½Å": {"HSE06": 2.63, "DD-r²SCAN": 2.8, "HISS": 2.66, "r²SCAN": 2.54}, "longest_move_of_an_atom_Å": {"HSE06": 0.29, "DD-r²SCAN": 0.32, "HISS": 0.3, "r²SCAN": 0.3}, "part_of_each_relaxation_energy_from_ions_beyond_the_cell_eV": 0.33, "states": [{"charge": 2, "net_spin_μB": 1, "structure_in_HSE06": "One Mg lies between the sites, with 6 O at 2.03 to 2.35 Å. One F lies 0.98 Å from a 2-fold site of O, with 1 O at 1.40 Å. A 4-fold site of Si is empty, 1.82 Å from the Mg and 2.02 Å from the F. Those two atoms are 3.11 Å apart. Of the host's other atoms, these have drawn together: O–O from 2.65 to 1.45 Å.", "relaxation_is_a_rough_one_from_an_extended_curve_in": "HSE06 and r²SCAN", "relaxation_energy_eV": {"HSE06": 1.35, "DD-r²SCAN": 1.64, "HISS": 1.58, "r²SCAN": 1.0}, "phonon_energy_meV": {"HSE06": 35, "DD-r²SCAN": 35, "HISS": 37, "r²SCAN": 31}, "Huang_Rhys_factor": {"HSE06": 32.0, "DD-r²SCAN": 40.0, "HISS": 37.0, "r²SCAN": 24.0}}, {"charge": 1, "net_spin_μB": 0, "structure_in_HSE06": "One Mg lies between the sites, with 5 O at 1.81 to 2.36 Å. One F lies between the sites, with 1 O at 1.40 Å. A 4-fold site of Si is empty, 1.63 Å from the Mg and 2.08 Å from the F. Those two atoms are 3.09 Å apart. Of the host's other atoms, these have drawn together: O–O from 2.65 to 1.45 Å.", "relaxation_energy_eV": {"HSE06": 1.65, "DD-r²SCAN": 1.81, "HISS": 1.78, "r²SCAN": 1.45}, "phonon_energy_meV": {"HSE06": 43, "DD-r²SCAN": 44, "HISS": 45, "r²SCAN": 40}, "Huang_Rhys_factor": {"HSE06": 33.0, "DD-r²SCAN": 36.0, "HISS": 35.0, "r²SCAN": 30.0}}], "electron_capture": {"reaction": "Mg_Si–F_i(+2) + e⁻ → Mg_Si–F_i(+1)", "centre": "attractive", "energy_released_eV": {"HSE06": 7.32, "DD-r²SCAN": 8.34, "HISS": 7.85, "r²SCAN": 6.86}, "barrier_on_the_curves_eV": {"HSE06": "over 2.5", "DD-r²SCAN": "over 2.5", "HISS": "over 2.5", "r²SCAN": "over 2.5"}, "Marcus's_barrier_eV": {"HSE06": "over 2.5", "DD-r²SCAN": "over 2.5", "HISS": "over 2.5", "r²SCAN": "over 2.5"}, "emitted_light_eV": {"HSE06": 5.67, "DD-r²SCAN": 6.53, "HISS": 6.07, "r²SCAN": 5.4}, "its_width_at_0_K_eV": {"HSE06": 0.72, "DD-r²SCAN": 0.73, "HISS": 0.74, "r²SCAN": 0.7}, "absorbed_light_that_frees_the_carrier_eV": {"DD-r²SCAN": 9.98}, "doubts_on_the_cross_section": "In HSE06 the capture releases over three times its relaxation energy, where one vibration gives far too little, and other routes usually take over. An attractive centre often captures much faster through its hydrogen-like states.", "direct_multiphonon_cross_section_at_300_K_cm²": {"HSE06": "under 1e-24", "DD-r²SCAN": "under 1e-24", "HISS": "under 1e-24", "r²SCAN": "under 1e-24"}, "in_HSE06": {"coupling_eV_per_u½Å": 0.021, "coupling_taken_at": "Mg_Si–F_i(+2)", "Sommerfeld_factor_at_300_K": 51.0}}, "hole_capture": {"reaction": "Mg_Si–F_i(+1) + h⁺ → Mg_Si–F_i(+2)", "centre": "repulsive", "energy_released_eV": {"HSE06": 0.5, "DD-r²SCAN": 2.24, "HISS": 1.12, "r²SCAN": -0.25}, "barrier_rests_on_an_extended_curve_in": "DD-r²SCAN", "barrier_on_the_curves_eV": {"DD-r²SCAN": 0.07, "HISS": 0.04}, "Marcus's_barrier_eV": {"HSE06": 0.17, "DD-r²SCAN": 0.04, "HISS": 0.05, "r²SCAN": 0.44}, "emitted_light_eV": {"DD-r²SCAN": 0.61}, "absorbed_light_that_frees_the_carrier_eV": {"HSE06": 2.15, "DD-r²SCAN": 4.05, "HISS": 2.9, "r²SCAN": 1.2}, "doubts_on_the_cross_section": "A point charge overstates the repulsion of so heavy or weakly screened a carrier.", "direct_multiphonon_cross_section_at_300_K_cm²": {"HSE06": "under 1e-24", "DD-r²SCAN": "under 1e-24", "HISS": "under 1e-24", "r²SCAN": "under 1e-24"}, "in_HSE06": {"coupling_eV_per_u½Å": 0.0098, "coupling_taken_at": "Mg_Si–F_i(+2)", "Sommerfeld_factor_at_300_K": 4.2e-10}}, "agreement_between_methods": {"the_level_lies": {"in the gap's lower half": "HSE06, DD-r²SCAN and HISS", "outside the gap": "r²SCAN"}, "the_lower_barrier_on_the_curves_is": {"the hole's": "HSE06, DD-r²SCAN, HISS and r²SCAN"}, "the_electron's_capture_is": {"inverted": "HSE06, DD-r²SCAN, HISS and r²SCAN"}, "the_hole's_capture_is": {"not inverted": "HSE06, HISS and r²SCAN", "inverted": "DD-r²SCAN"}, "range_of_λ_among_the_hybrids_as_percent_of_its_mean": 14}, "atoms_in_HSE06": {"orbital_that_takes_the_carrier": "By Löwdin's projections at x = 0.5 and one k-point, which can make like atoms differ, it has 76% on O4 (mostly p) and 13% on O9 (mostly p), and 2% on the half of the atoms that is furthest from the defect.", "bonds_and_near_distances_that_change_most_Å_from_+2_to_+1": ["O7–Mg1 2.350 → 2.696", "O4–Mg1 2.027 → 1.808", "O6–Mg1 2.226 → 2.361", "Si1–O4 1.676 → 1.557", "O5–Mg1 2.086 → 2.161", "Si1–O8 1.592 → 1.635"], "columns": "atom | place at x = 0, in Å from the defect's middle | move to x = 1, in Å | moments at x = 0 and 1, in μB | Bader charges likewise", "nearest_atoms": ["Mg1 | -1.51 0.24 -0.31 | 0.13 0.12 0.20 | 0.01 0.00 | 1.78 1.78", "F1 | 1.57 -0.16 -0.44 | 0.07 0.02 -0.01 | 0.00 0.00 | -0.17 -0.17", "O1 | 0.28 -1.06 1.51 | 0.06 -0.05 -0.07 | 0.02 0.00 | -0.73 -0.75", "O2 | 0.57 0.70 -0.92 | 0.05 -0.02 -0.01 | 0.00 0.00 | -0.73 -0.73", "O3 | -0.73 -1.44 0.54 | -0.01 -0.03 -0.01 | 0.00 0.00 | -0.94 -0.94", "O4 | -1.08 1.33 1.35 | -0.03 0.09 -0.01 | 0.80 0.00 | -0.95 -1.66", "O5 | -1.99 1.77 -1.64 | 0.00 -0.01 0.01 | 0.00 0.00 | -1.69 -1.69", "O6 | -3.71 0.61 -0.24 | -0.02 0.00 0.01 | 0.00 0.00 | -1.69 -1.69", "O7 | -1.98 -1.64 -1.64 | -0.01 -0.09 -0.07 | 0.00 0.00 | -1.67 -1.67", "Si1 | -1.10 2.33 2.69 | -0.03 0.02 -0.11 | 0.03 0.00 | 3.34 3.34", "O8 | 0.34 2.49 3.35 | -0.03 0.08 -0.02 | 0.01 0.00 | -1.66 -1.67", "O9 | -1.58 3.63 1.88 | -0.07 0.20 0.20 | 0.11 0.00 | -1.60 -1.67", "O10 | -2.17 1.76 3.71 | 0.02 0.06 0.01 | 0.01 0.00 | -1.67 -1.68", "O11 | -3.46 5.41 1.42 | -0.03 0.08 -0.08 | 0.00 0.00 | -1.67 -1.67"]}, "curves_in_HSE06": {"columns": "x | Q in u½Å | the cell's energy in eV above its own minimum, of Mg_Si–F_i(+2) | of Mg_Si–F_i(+1). Brackets mark a point that the curve leaves out, as one charge's electrons are changing their state there or before it, and a dash one that wasn't obtained.", "points": ["-1.54 | -4.05 | 2.634 | 7.413", "-1.15 | -3.04 | 1.419 | 5.425", "-0.76 | -2.01 | 0.606 | 3.751", "-0.37 | -0.97 | 0.139 | 2.355", "0.00 | 0.00 | 0.000 | 1.319", "0.25 | 0.66 | 0.064 | 0.770", "0.50 | 1.32 | 0.258 | 0.356", "0.75 | 1.97 | 0.572 | 0.093", "1.00 | 2.63 | (0.933) | 0.000", "1.31 | 3.45 | (1.400) | 0.157", "1.60 | 4.21 | (1.959) | 0.618", "1.89 | 4.97 | – | 1.418", "2.18 | 5.73 | – | 2.619"]}, "repeats": {"HSE06_in_72_sites_at_one_k_point": {"note": "An atom ended 1.2 Å from its start. A relaxation energy is a rough one, from an extended curve.", "level_above_valence_band_eV": 0.4, "distance_u½Å": 6.37, "relaxation_energies_eV": [1.75, 1.7], "barriers_eV": {"electron": "over 2.5"}}}, "host_crystal": {"primitive_cell_Å": ["4.9192 0.0000 0.0000", "-2.4596 4.2602 0.0000", "0.0000 0.0000 5.4160"], "supercell_matrix": [[-2, 1, 0], [-2, -3, 0], [2, 1, 2]], "nearest_image_Å": 13, "means_over_directions_in_r²SCAN": {"optical_permittivity": 2.4, "static_permittivity": 4.5, "mean_longitudinal_optical_phonon_meV": 124}, "masses_of_one_band_and_valley_in_HSE06": {"electron": {"density_of_states": 0.49, "harmonic_mean": 0.49}, "hole": {"density_of_states": 4.2, "harmonic_mean": 3.0}}}, "notes_on_the_results": {"notes_with_values_in_HSE06_unless_they_name_another_method": ["In Mg_Si–F_i(+2), Mg has left its site.", "The search for starts, in HSE06 or r²SCAN, met a state well under its own lowest Mg_Si–F_i(+2), at this charge or another, in which the host had rearranged further or another defect had formed. That state wasn't taken as a start.", "In Mg_Si–F_i(+1), Mg has left its site.", "The search for starts, in HSE06 or r²SCAN, met a state well under its own lowest Mg_Si–F_i(+1), at this charge or another, in which the host had rearranged further or another defect had formed. That state wasn't taken as a start.", "In r²SCAN the level lies outside the gap, so one of the two charges would give up its carrier to a band.", "A level that involves a strongly relaxed state can depend on the cell. "]}, "run_times": ["HSE06 relaxation and search for lower electronic states in our DFT code, 3 runs (145 atoms): 21 to 50 s each on one H100.", "HSE06 in our DFT code: both charges' relaxations, the points of both curves, and the searches for lower electronic states, 2 runs (73 to 145 atoms): 101 to 170 s each on one H100.", "HSE06 relaxation of the perfect supercell, and band edges in the primitive cell, in our DFT code, 2 runs (72 to 144 atoms): 14 to 15 s each on one H200.", "HSE06 electron–phonon couplings with the band edges in our DFT code (145 atoms): 113 s on one H100.", "DD-r²SCAN in our DFT code: both charges' relaxations, the points of both curves, and the searches for lower electronic states (145 atoms): 235 s on one H100.", "DD-r²SCAN relaxation of the perfect supercell, and band edges in the primitive cell, in our DFT code (144 atoms): 16 s on one H200.", "HISS in our DFT code: both charges' relaxations, the points of both curves, and the searches for lower electronic states (145 atoms): 222 s on one H100.", "HISS relaxation of the perfect supercell, and band edges in the primitive cell, in our DFT code (144 atoms): 24 s on one H200.", "r²SCAN in our DFT code: both charges' relaxations, the points of both curves, and the searches for lower electronic states (145 atoms): 578 s on 32 vCPUs (Intel Xeon 6975P-C).", "r²SCAN relaxation of the perfect supercell, and band edges in the primitive cell, in our DFT code (144 atoms): 10 s on 32 vCPUs (AMD EPYC)."]}